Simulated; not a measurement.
{"formula": "CdGeTeO6", "space_group": "P-31c", "property": "effective masses", "method": {"name": "r²SCAN without spin–orbit coupling or phonons, as the bare bands' conductivity masses, averaged over each edge's carriers at 300 K", "program": "The DFT code and BoltzTraP2 26.3.1", "known_error": "We have no test on bands as narrow as its holes', whose masses depend strongly on the functional, and whose real carriers often hop as small polarons, while in our tests the electrons' masses of 12 semiconductors were 8% off HSE06's."}, "notes": ["A carrier's mass is the harmonic mean over directions.", "The distance to the next band is the least at one k-point, among the states within 0.1 eV of the edge.", "Coordinates of k are in the reciprocal axes of the conventional cell.", "The remaining notes are on the crystal's structure and ground state.", "The gap in r²SCAN is typically 20 to 30% too narrow, by our tests."], "caution": "Some of these results are doubtful; see the notes after them.", "structure": {"cell": {"a": 5.05, "c": 9.75}, "sites": [["Cd", "2b", 0, 0, 0], ["Ge", "2c", "1/3", "2/3", 0.25], ["Te", "2d", "2/3", "1/3", 0.25], ["O", "12i", 0.0046, 0.3731, 0.1418]], "relaxed_in": "r²SCAN", "starting_structure": "a calculated one from the Alexandria database"}, "values": {"electron_mass_mₑ": 0.3, "electron_masses_by_direction_mₑ": {"in the ab plane": 0.28, "along c": 0.34}, "electron_density_of_states_mass_mₑ": 0.29, "effective_density_of_conduction_states_at_300_K_per_cm3": 4e+18, "conduction_bottom_at": "Γ", "distance_to_the_next_conduction_band_eV": 1.51, "hole_mass_mₑ": 4.5, "hole_masses_by_direction_mₑ": {"in the ab plane": 6.1, "along c": 3.0}, "hole_density_of_states_mass_mₑ": 19, "effective_density_of_valence_states_at_300_K_per_cm3": 2e+21, "valence_top_at": "near k = (0.37, 0.25, 0.2)", "distance_to_the_next_valence_band_eV": 0.0}, "ground_state": {"method": "r²SCAN", "program": "dft", "energy_above_hull_meV_per_atom": 0, "magnetic_order": "none"}, "notes_on_the_results": {"notes": ["A check of the slopes at some points suggests that the interpolation makes the holes about 9% too heavy."]}, "run_times": {"this_property": ["r²SCAN single point with band energies, 3 runs (18 atoms, 48 k-points): from 8 s (bands at 1 k-point) to 24 s (bands at 40 k-points) on 4 vCPUs (Intel Xeon), summing to 47 s.", "r²SCAN single point with band energies, 4 runs (18 atoms, 48 k-points): from 20 s (bands at 239 k-points) to 31 s (bands at 320 k-points) on 16 vCPUs (Intel Xeon), summing to 1.7 min.", "BoltzTraP2, band interpolation and Boltzmann transport (18 atoms, 9 bands, 511 irreducible k-points): 39 s on 4 vCPUs (AMD EPYC).", "Together these used 33 vCPU-minutes."]}}